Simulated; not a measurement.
{"formula": "Mn2Mo3O8", "space_group": "P6_3mc", "property": "relaxed structure and ground state", "method": {"name": "BLYP", "program": "dft", "in_general": "The crystal is relaxed with density functional theory in a plane-wave PAW code, using BLYP, a GGA functional, with spin. DFT starts from a learned potential's guess (PET-MAD or PET-OMat) where that lies near the starting structure, and from the starting structure too where the guess goes far. A few collinear magnetic orders are tried wherever a moment survives, and the relaxation keeps the starting symmetry unless such an order lowers it. All this is at 0 K, for perfectly ordered crystals, without zero-point energy, spin–orbit coupling, a Hubbard U or long-range dispersion forces."}, "values": {"volume_Å3_per_atom": 11.97, "density_g_per_cm3": 5.61, "formation_energy_eV_per_atom": -1.925, "band_gap_eV": 0.71, "least_direct_gap_eV": 0.83, "magnetic_order": "ferrimagnetic", "net_spin_moment_μB_per_formula_unit": 0.0, "largest_atomic_spin_moment_μB": 3.96}, "structure": {"cell": {"a": 5.896, "c": 10.341}, "sites": [["Mn", "2b", "1/3", "2/3", 0], ["Mn", "2b", "1/3", "2/3", 0.4315], ["Mo", "6c", 0.1456, 0.8544, 0.6994], ["O", "2a", 0, 0, 0.0621], ["O", "2b", "1/3", "2/3", 0.8023], ["O", "6c", 0.1644, 0.8356, 0.3144], ["O", "6c", 0.4882, 0.5118, 0.5873]], "relaxed_in": "BLYP", "starting_structure": "a measured one from the Crystallography Open Database", "before_relaxation": {"space_group": "P6_3mc", "cell": {"a": 5.8, "c": 10.242}, "sites": [["Mn", "2b", "1/3", "2/3", 0], ["Mn", "2b", "1/3", "2/3", 0.4382], ["Mo", "6c", 0.1459, 0.8541, 0.702], ["O", "2a", 0, 0, 0.0642], ["O", "2b", "1/3", "2/3", 0.8036], ["O", "6c", 0.1646, 0.8354, 0.3166], ["O", "6c", 0.4874, 0.5126, 0.5918]]}}, "measured": ["Measured at an unlisted temperature: a = 5.800 Å and c = 10.242 Å (Abe et al., Journal of Solid State Chemistry, 2009; COD 1563739). The relaxed volume is 4.3% larger. In the measured cell, the relaxed fractional coordinates put every atom within 0.04 Å of its measured place."], "notes_on_the_results": {"notes": ["Relaxed Mn₂Mo₃O₈: space group P6_3mc, 26 atoms in the primitive cell, 11.97 Å³ per atom, 5.61 g/cm³", "Neighbours: Mn1 has 4 O (3 at 2.03 and 1 at 2.04 Å) [MnO₄ tetrahedron, angles 102 to 116°]. Mn2 has 6 O (3 at 2.11 and 3 at 2.26 Å) [MnO₆ octahedron, angles 75 to 97°]. Mo has 6 O at 1.99 to 2.19 Å and 2 Mo at 2.58 Å [MoO₆ octahedron, uneven bonds, angles 79 to 100°]. O1 has 3 Mo at 2.06 Å. O2 has 1 Mn at 2.04 Å and 3 Mo at 2.19 Å. O3 has 2 Mo at 1.99 Å and 1 Mn at 2.11 Å. O4 has 2 Mn at 2.03 and 2.26 Å and 2 Mo at 2.12 Å. The shortest Mn–Mo distance is 3.37 Å and Mn–Mn 3.48 Å.", "DFT ends in this structure both from the starting structure and from a learned potential's guess.", "Formation energy: −1.925 eV per atom, from α-Mn (space group I-43m, taken as ferrimagnetic, unlike the real metal), bcc Mo (space group Im-3m) and O₂ molecules.", "Magnetism: ferrimagnetic, with no net moment. Spins are opposed in all of the Mn1–Mn2 pairs at 3.48 Å and in all at 4.46 Å. The moments within atomic spheres, whose radii are about 0.4 of each atom's shortest bond and so grow with it, are Mn1 3.82, Mn2 −3.96, O2 0.04 μB.", "This is the lowest state found from 11 collinear starts. On the structure relaxed from parallel spins, rougher runs with fewer k-points give the states these energies in meV per Mn, by the share of Mn1–Mn2 pairs that are opposed: this order (all at 3.48 Å and all at 4.44 Å), −36; all at 3.48 Å and none at 4.44 Å, −32; 2/3 at 3.48 Å and all at 4.44 Å, −29; 2/3 at 3.48 Å and none at 4.44 Å, −29; parallel, 0. With each relaxed and with the full k-points, this state lies 37 meV per Mn below parallel spins. The list leaves out further states, from −24 up.", "Band gap (BLYP): 0.71 eV, from the top of the valence bands at M in the spin of the negative moments to the bottom of the conduction bands at M in the other. The least direct gap within one spin is 0.83 eV, at M."]}, "run_times": {"this_calculation": ["BLYP single point, 15 runs (26 atoms, spin-polarised): from 14 s (75 k-points, light settings) to 77 s (192 k-points) on 4 vCPUs (AMD EPYC), summing to 7.8 min.", "BLYP single point, 6 runs (spin-polarised): from 29 s (52 atoms, 54 k-points, light settings) to 88 s (26 atoms, 196 k-points) on 16 vCPUs, summing to 5.4 min.", "BLYP relaxation, 5 runs (26 atoms, spin-polarised): from 16 s (75 k-points, 7 steps) to 59 s (144 k-points, 13 steps) on 16 vCPUs (AMD EPYC), summing to 2.3 min.", "BLYP single point with band energies, 3 runs (26 atoms, 196 k-points, spin-polarised): from 18 s (bands at 10 k-points) to 34 s (bands at 17 k-points) on 16 vCPUs, summing to 81 s.", "Together these used 2.9 vCPU-hours."]}}